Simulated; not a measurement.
{"series": "Si2H6* → 2 SiH3* on CoSi(100)", "what_changes": "the layer that covers the face", "about": "These values are gathered from the members' own records, and the series may have further members that aren't given here. A pair of members is compared in the methods that have both. The methods disagree on it if two put it in opposite orders, each by more than any stated margin, and it's otherwise too close to tell if one is within that margin. Signs are counted likewise. A percentage is null where the mean size is within the margin. Agreement between methods doesn't show that they're right.", "quantities": [{"quantity": "the top above the free molecule, in eV", "methods_and_checks": ["Plane-wave PAW DFT. rev-vdW-DF2 made the structures and vibrations, from starts that learned potentials proposed, and r²SCAN+rVV10, optB88-vdW and RPBE are single points on those structures. optB88-vdW is close kin to rev-vdW-DF2, so their agreement shows little. RPBE has no dispersion, so it binds large fragments too weakly, to the slab and to each other. A star marks what is adsorbed. Energies are electronic, with no zero-point energy unless they say so. PET-MAD ran with D3 dispersion. A covered cell keeps its whole layer, and no barrier to getting through that is counted. Against 15 barriers of small molecules on Ru, Rh, Ir and NiAl, derived from measurements (three are those of functionals that match molecular beams, one of them RPBE), the mean absolute error was 0.41 eV (46% of the mean size) in rev-vdW-DF2, 0.50 (55%) in r²SCAN+rVV10, 0.35 (39%) in optB88-vdW and 0.16 (18%) in RPBE. On average rev-vdW-DF2 put the 7 from the gas 0.56 eV (77%) too low, the 5 splittings on the surface 0.29 eV (31%) too low and the 3 recombinations 0.28 eV (22%) too high. In rev-vdW-DF2, 29 differences between them of over 0.2 eV (0.87 on average) were 58% off, and 86% had the right sign. So rev-vdW-DF2 missed our pass mark (0.2 eV and 25%, with differences under 50% off and 85% right in sign). RPBE met it. Trends between faces are barely tested. No measured case had a halogen, a precursor or a large ligand, or was on Mo or a silicide. That check is of clean faces. Among spectators only two values were checked, water's binding among O on Ru and CO's barrier to burning among O on Rh (with 0.44 of a layer, against the measured 0.5), and the mean absolute error was 0.18 eV (20% of the mean size) in rev-vdW-DF2, 0.33 (37%) in r²SCAN+rVV10, 0.18 (21%) in optB88-vdW and 0.27 (30%) in RPBE. These are too few for a pass."], "members": [{"member": "none", "rev-vdW-DF2": -1.74, "r²SCAN+rVV10": -2.06, "optB88-vdW": -1.56, "RPBE": -0.72}, {"member": "iPr-dad*, 1 in the cell, or 0.6 a nm² (iPr-dad is 1,4-diisopropyl-1,4-diazabutadiene, C8H16N2)", "note": "Its own record lists doubts.", "rev-vdW-DF2": -1.67, "r²SCAN+rVV10": -1.86, "optB88-vdW": -1.64, "RPBE": -0.69}, {"member": "iPr-amd*, 2 in the cell, or 1.3 a nm² (iPr-amd is N,N'-diisopropylacetamidinate, C8H17N2)", "note": "Its own record lists doubts.", "r²SCAN+rVV10": -1.33, "optB88-vdW": -0.93, "RPBE": 0.42}, {"member": "(Cp)*, 3 in the cell, or 1.9 a nm² (Cp is cyclopentadienyl, C5H5)", "note": "Its own record lists doubts.", "rev-vdW-DF2": -1.76, "r²SCAN+rVV10": -2.09, "optB88-vdW": -1.59, "RPBE": -0.53}, {"member": "(EtCp)*, 3 in the cell, or 1.9 a nm² (EtCp is ethylcyclopentadienyl, C7H9)", "note": "Its own record lists doubts.", "r²SCAN+rVV10": -1.31, "optB88-vdW": -0.98, "RPBE": -0.19}, {"member": "acac*, 4 in the cell, or 2.6 a nm² (acac is acetylacetonate, C5H7O2)", "note": "Its own record lists doubts.", "rev-vdW-DF2": 0.66, "r²SCAN+rVV10": 0.54, "optB88-vdW": 0.56, "RPBE": 0.93}, {"member": "Me-amd*, 5 in the cell, or 3.2 a nm² (Me-amd is N,N'-dimethylacetamidinate, C4H9N2)", "note": "Its own record lists doubts. ", "rev-vdW-DF2": -0.66, "r²SCAN+rVV10": -0.98, "optB88-vdW": -0.51, "RPBE": 1.42}, {"member": "CH2CHCH2*, 4 in the cell, or 3.4 a nm²", "note": "On the lowest proposed path DFT couldn't converge this step's saddle, so the barrier is only an estimate, which may be too high or too low. Its own record lists doubts. ", "rev-vdW-DF2": -0.74, "optB88-vdW": -0.55, "RPBE": 1.19}, {"member": "CO*, 4 in the cell, or 3.4 a nm²", "note": "Its own record lists doubts.", "rev-vdW-DF2": -1.78, "r²SCAN+rVV10": -2.09, "optB88-vdW": -1.63, "RPBE": -0.65}, {"member": "PF3*, 5 in the cell, or 4.3 a nm²", "note": "Its own record lists doubts.", "rev-vdW-DF2": 0.63, "r²SCAN+rVV10": 0.33, "optB88-vdW": 0.88, "RPBE": 2.56}, {"member": "Si*, 16 in the cell, or 13.7 a nm²", "note": "Its own record lists doubts.", "rev-vdW-DF2": 0.54, "r²SCAN+rVV10": 0.56, "optB88-vdW": 0.57, "RPBE": 1.41}]}]}